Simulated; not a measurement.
{"formula": "C15H16FeO2", "space_group": "P2_1", "property": "refractive index and optical absorption", "method": {"name": "r²SCAN+rVV10 by independent particles, moved to HSE06's gap, without excitons, local fields, phonons or spin–orbit coupling", "program": "dft"}, "notes": ["The onsets rest on HSE06's gap, which is too narrow in such crystals, and leave out excitons, which lower a real edge and so take back much of that error, or reverse it. In our two tests, that gap lay 0.3 and 0.4 eV above the measured edge of absorption.", "Coordinates of k are in the reciprocal axes of the conventional cell.", "The remaining notes are on the crystal's structure and ground state.", "In a crystal of molecules, the gap in r²SCAN+rVV10 was typically 35 to 45% narrower than by G₀W₀ in our tests."], "caution": "Some of these results are doubtful; see the notes after them.", "structure": {"cell": {"a": 5.629, "b": 12.446, "c": 8.517, "beta": 99.05}, "sites": [["Fe", "2a", 0.1299, 0.0006, 0.1172], ["H", "2a", 0.0399, 0.5262, 0.5927], ["H", "2a", 0.0554, 0.6959, 0.7919], ["H", "2a", 0.0381, 0.8355, 0.3689], ["H", "2a", 0.1094, 0.0623, 0.803], ["H", "2a", 0.1435, 0.7738, 0.0955], ["H", "2a", 0.1456, 0.8293, 0.5752], ["H", "2a", 0.1685, 0.6527, 0.3685], ["H", "2a", 0.2783, 0.3703, 0.8897], ["H", "2a", 0.3078, 0.5478, 0.0769], ["H", "2a", 0.2765, 0.4645, 0.4299], ["H", "2a", 0.384, 0.8933, 0.9075], ["H", "2a", 0.3528, 0.1958, 0.0801], ["H", "2a", 0.3813, 0.67, 0.5417], ["H", "2a", 0.3905, 0.3521, 0.3389], ["H", "2a", 0.3758, 0.5282, 0.7963], ["H", "2a", 0.4631, 0.9793, 0.6594], ["C", "2a", 0.0571, -0.0017, 0.8759], ["C", "2a", 0.08, 0.847, 0.0346], ["C", "2a", 0.092, 0.14, 0.2363], ["C", "2a", 0.0996, 0.05, 0.3408], ["C", "2a", 0.1458, 0.3975, 0.9597], ["C", "2a", 0.1599, 0.4913, 0.0576], ["C", "2a", 0.2054, 0.909, 0.933], ["C", "2a", 0.196, 0.8195, 0.4574], ["C", "2a", 0.2986, 0.7089, 0.4312], ["C", "2a", 0.3094, 0.1406, 0.1694], ["C", "2a", 0.3212, 0.9943, 0.3387], ["C", "2a", 0.4024, 0.8967, 0.4347], ["C", "2a", 0.4411, 0.4246, 0.4088], ["C", "2a", 0.4519, 0.0512, 0.2334], ["C", "2a", 0.4977, 0.7302, 0.3359], ["O", "2a", 0.3984, 0.1675, 0.7379], ["O", "2a", 0.4451, 0.3349, 0.658]], "relaxed_in": "r²SCAN+rVV10", "starting_structure": "a measured one from the Crystallography Open Database"}, "values": {"refractive_index_at_long_wavelengths": 1.72, "electronic_permittivity": 2.94, "refractive_index_at_589_nm": 1.74, "refractive_index_at_589_nm_by_polarisation": {"at 14° from a": 1.69, "along b": 1.75, "at 23° from c": 1.77}, "birefringence_at_long_wavelengths": 0.061, "birefringence_at_589_nm": 0.074, "abbe_number": 44, "onset_of_direct_absorption_at_1_per_μm_eV": 5.02, "onset_above_band_gap_eV": 0.1, "onset_of_direct_absorption_at_10_per_μm_eV": 6.61, "direct_absorption_at_589_nm_per_μm": 0, "efficiency_of_an_ideal_solar_cell_0.5_μm_thick_by_direct_absorption_percent": 0.0}, "ground_state": {"method": "r²SCAN+rVV10", "program": "dft", "energy_above_hull_meV_per_atom": 181, "magnetic_order": "none"}, "notes_on_the_results": {"notes": ["The shift to HSE06's gap, of 1.73 eV, is probably set by d or f levels. It would then be false for the other transitions, and this spectrum far from the real one.", "Every transition is moved up by 1.73 eV, which makes the least direct gap 4.92 eV, as in HSE06. That is also its band gap, to within 0.02 eV.", "The transition across r²SCAN+rVV10's least direct gap, at the zone-boundary point k = (0.5, 0, −0.5), is forbidden or nearly so: its Kane energy 2|p|²/m is under 0.01 eV. The first transition at that point whose mean Kane energy is 1 eV or more lies 1.80 eV higher.", "Some polarisation reaches 1 per μm at 4.99 eV, but from 5.87 to 6.42 eV none does, and only at 6.52 eV do they all. The first polarisation lies along b and the last at 12° from a, 90° apart. In between, the strongest absorption falls back to 0.00 per μm, at 6.14 eV.", "Up to 12 eV, the mean ε₂, smoothed by 0.1 eV, has peaks of 8.6 at 6.9 eV, 0.50 at 8.0 eV and 3.5 at 9.0 eV.", "A weaker band lies below the main absorption, and the onset at 1 per μm may be either's.", "If this gap lies between the filled and the empty d levels of Fe, HSE06 may overstate it, since in pyrite it sets such levels over 1 eV farther apart than GW does (Zhang and Jiang, 2021, Front. Chem. 9, 747972). The onsets would then be too high, and the index too low.", "The remaining notes are on the crystal's structure and ground state.", "Its volume ends 7% smaller than in the measured structure from which it began. The calculation leaves out thermal and zero-point expansion."], "on_the_method": {"known_error": "In our test on pyrite, in which so large a shift was set by d levels, this method put the edge of absorption over 1 eV too high."}}, "run_times": {"this_property": ["HSE06 single point with band energies (68 atoms, 12 k-points, bands at 8 k-points): 42 s on 16 vCPUs (AMD EPYC).", "r²SCAN+rVV10 single point with independent-particle optics (68 atoms, 36 k-points, 18-point k-mesh for the optics, 266 bands, k·p interpolation between the k-points): 72 s on 16 vCPUs (Intel Xeon).", "r²SCAN+rVV10 single point with independent-particle optics (68 atoms, 36 k-points, 1 k-point for the optics, 102 empty bands): 53 s on 16 vCPUs (Intel Xeon).", "Together these used 45 vCPU-minutes."]}}